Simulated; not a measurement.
{"property": "capture of carriers at a defect's level", "host": "α-quartz SiO₂", "formula": "SiO2", "space_group": "P3_221", "defect": "Zr on a site of Si next to an interstitial H", "symbol": "Zr_Si–H_i", "level": "(+1/0)", "series": ["Capture at the levels of Zr_Si–H_i in α-quartz SiO₂", "Capture at the (+1/0) level of Zr_Si in α-quartz SiO₂, alone and with a neighbouring defect", "Capture at the (+1/0) level of H_i in α-quartz SiO₂, alone and with a neighbouring defect"], "method": "Every value is calculated by DFT, and not measured, in our plane-wave PAW DFT code. Each is under its method's name: the screened hybrid HSE06; DD-r²SCAN, which is r²SCAN with a share of 1/ε∞ = 0.417 of unscreened exact exchange; the middle-range hybrid HISS; or plain r²SCAN, whose gap is too narrow. The cell has 144 sites, on r²SCAN's lattice, with one mean-value k-point and smooth cutoffs centred on 510 eV (HSE06 and HISS) and 540 eV (DD-r²SCAN and r²SCAN). Each charge's start came from a search of many sites, shapes and spins in r²SCAN and HSE06, on an earlier build. HSE06 relaxed those starts. To find two states that a downhill path joins, one charge's structure is then given the other charge and relaxed. Each method relaxed both states at those spins, and followed each along the line through the minima, with closed shells kept unpolarised. Lower electronic states were searched for at both minima's structures, and not at the other points. The points take a looser SCF tolerance than the default, which moved a test's energy by under 0.2 meV. Where the carrier leaves its orbital on the defect, the difference of the two curves is extended as a straight line. Levels have Kumagai and Oba's correction (Phys. Rev. B 89, 195205), and count from that method's own band edges. The ions beyond the cell are added, as a second vibration that a point charge displaces, to the relaxation energies, Huang–Rhys factors, light, barriers and cross-sections. Cross-sections follow Alkauskas, Yan and Van de Walle (Phys. Rev. B 90, 075202), on each method's anharmonic curves. All take HSE06's electron–phonon coupling with the bands within 26 meV of the edge, uncorrected for the cell's charge, and a point charge's Sommerfeld factor at HSE06's harmonic mean mass. That analysis is by our own code. There is no spin–orbit coupling, dispersion term, vibrational entropy or narrowing of the gap by vibrations.", "lab_check": {"result": "This kind missed most of the marks that were set before it was compared with measurements. Only its levels passed. The figures are HSE06's, mostly for Si, Ge and GaN, and no gate oxide or silicon nitride was checked.", "levels": "Passed in HSE06 and DD-r²SCAN, and missed in the other two. 55 of 57 were found, and missed by 0.13 eV on average (10% of the gap), and by up to 0.67. DD-r²SCAN's missed by 0.13, HISS's by 0.18 and r²SCAN's by 0.28. Differences within a host missed by 0.14 eV, which is 90% of their mean size, though those over 0.2 eV had the right sign in 93% of pairs. The only three in oxides (Ga₂O₃ and ZnO) were all about 0.4 eV too shallow (34 to 71% of their depth). HSE06's gaps of GaN and AlN are 8% too narrow, and the other hybrids' 5 to 16% too wide. Oxides' gaps may be further off.", "relaxation_energies": "Missed. 20 were too large by 0.17 eV on average (53% of the measured mean), as an offset and not a factor, and the other hybrids' were larger still. In GaN about 0.07 eV of that comes from how the measured ones are defined. Changes within a host were good to 28%, and those over 0.1 eV had the right sign in 96% of pairs. Ten phonon energies were 37% too low, largely as they leave out the ions beyond the cell.", "light": "Missed. All 16 energies were too low, by 0.45 eV on average (17%; DD-r²SCAN's missed by 12% and HISS's by 11%) and by up to 1.3 in ZnO, though changes over 0.2 eV within a host all had the right sign. Ten widths in GaN were within 11% on average, but their order was unreliable.", "cross_sections": "Missed badly. 30 of 44 got a value. The 16 that release under three times their relaxation energy were off by a median factor of 10, and by up to 10⁵. The other 14 were off by a median factor of about 6,000, and by up to 10¹⁰ or more, nearly all too low, as were all 7 at attractive centres.", "barriers": "Missed. The cross-sections' own had a value for only 11, which missed by 0.02 eV on average, or as much as their size. Of the 16 classical barriers on the curves, 8 were under 0.1 eV, and the rest were 0.12 to 2.3 eV. So a high barrier or a small cross-section here doesn't show that the real capture is slow."}, "known_error": "A random sample, of 69 levels of 25 defects, was repeated in HSE06 in a cell about twice as large, at one k-point. In gaps over 2 eV the levels moved by 0.3% of the gap on average, the relaxation energies by 1.5% of their mean and the barriers by 5% of theirs. In narrower gaps those were 1.3%, 7% and 27%, the last mostly in a few cases. Cross-sections typically moved under twofold, but at worst by over 10⁵ (in Ge). By the later, fuller set of those repeats, about one in nine distances between the minima, and one in seven Huang–Rhys factors, moved by 10% or more. Searching 26 crossings in all coordinates changed their barriers by about 20% of their mean, and lowered 5 by over 0.1 eV. In a small cell, VASP's HSE06 repeated 172 sums of the two relaxation energies to 0.3% of their mean in the wider gaps, and to 0.5% in the narrower. In one more it ended in another electronic state, and was 55% higher. A barrier that rests on an extended curve is rough. Searching 61 defects again, with three times the random moves, found a lower state at 7 of their 183 stable charges (4%).", "definitions": "Q is the mass-weighted distance along the straight line from the higher charge's minimum (x = 0) to the lower's (x = 1). A charge's relaxation energy is its energy at the other's structure above its own minimum. Its phonon energy is from the cell's curvature along Q about that minimum, and its Huang–Rhys factor counts the phonons in its relaxation. A barrier on the curves is the least classical energy at which the two states meet, with the carrier at its band's edge. Tunnelling or a crossing off the line can make a real activation energy far lower, and a repulsive centre's field adds to it. Marcus's is (released − λ)²/4λ, for the mean relaxation energy λ, where the two are within twofold. A capture is inverted if it releases more than the final charge's relaxation energy. Light's energies are vertical ones, between the level and that band's edge. They're given where they lie in the gap and both charges keep the carrier on the defect, and don't show that it glows. A width is at half height, for a Gaussian. It takes one vibration along the line for all those in the cell, and so is narrower than they would give wherever soft and stiff ones both take part. A cross-section is for direct capture by many phonons alone, into one final structure, and is the coefficient over √(3kT/m), with the density-of-states mass. It leaves out capture through excited or hydrogen-like states, other vibrations, Auger capture and light, so a real one can be far larger. The carrier is taken to be in its band, though many oxides trap holes by themselves. A host's atom between the sites, with an empty site beside it, has sometimes just swung aside by about 1 Å, with its bonds whole. A small v is a vacancy.", "notes_with_values_in_HSE06_unless_they_name_another_method": ["Some of these results are doubtful; see the notes after them."], "band_gap_eV": {"HSE06": 7.82, "DD-r²SCAN": 10.58, "HISS": 8.97, "r²SCAN": 6.61}, "level_above_valence_band_eV": {"HSE06": 5.61, "DD-r²SCAN": 7.22, "HISS": 6.3, "r²SCAN": 4.68}, "distance_between_the_minima_u½Å": {"HSE06": 3.95, "DD-r²SCAN": 4.19, "HISS": 4.07, "r²SCAN": 3.92}, "longest_move_of_an_atom_Å": {"HSE06": 0.35, "DD-r²SCAN": 0.43, "HISS": 0.41, "r²SCAN": 0.3}, "part_of_each_relaxation_energy_from_ions_beyond_the_cell_eV": 0.33, "states": [{"charge": 1, "net_spin_μB": 0, "structure_in_HSE06": "One Zr lies on a 4-fold site of Si, with 4 O at 1.89 to 2.12 Å. One H lies between the sites, with 1 O at 0.98 Å. Those two atoms are 2.70 Å apart.", "relaxation_energy_eV": {"HSE06": 1.4, "DD-r²SCAN": 1.36, "HISS": 1.34, "r²SCAN": 1.53}, "phonon_energy_meV": {"HSE06": 24, "DD-r²SCAN": 22, "HISS": 23, "r²SCAN": 25}, "Huang_Rhys_factor": {"HSE06": 47.0, "DD-r²SCAN": 49.0, "HISS": 47.0, "r²SCAN": 50.0}}, {"charge": 0, "net_spin_μB": 1, "structure_in_HSE06": "One Zr lies 0.31 Å from a 4-fold site of Si, with 4 O at 1.94 to 2.20 Å. One H lies between the sites, with 1 O at 0.98 Å. Those two atoms are 2.86 Å apart.", "relaxation_energy_eV": {"HSE06": 1.39, "DD-r²SCAN": 1.49, "HISS": 1.44, "r²SCAN": 1.34}, "phonon_energy_meV": {"HSE06": 26, "DD-r²SCAN": 25, "HISS": 25, "r²SCAN": 26}, "Huang_Rhys_factor": {"HSE06": 44.0, "DD-r²SCAN": 48.0, "HISS": 46.0, "r²SCAN": 41.0}}], "electron_capture": {"reaction": "Zr_Si–H_i(+1) + e⁻ → Zr_Si–H_i(0)", "centre": "attractive", "energy_released_eV": {"HSE06": 2.21, "DD-r²SCAN": 3.36, "HISS": 2.68, "r²SCAN": 1.92}, "barrier_rests_on_an_extended_curve_in": "HSE06, DD-r²SCAN, HISS and r²SCAN", "barrier_on_the_curves_eV": {"DD-r²SCAN": "0.6 to 0.9, by where the extension begins", "r²SCAN": 0.09}, "Marcus's_barrier_eV": {"HSE06": 0.12, "DD-r²SCAN": 0.65, "HISS": 0.3, "r²SCAN": 0.04}, "emitted_light_eV": {"HSE06": 0.81, "DD-r²SCAN": 1.87, "HISS": 1.23, "r²SCAN": 0.58}, "its_width_at_0_K_eV": {"HSE06": 0.58, "DD-r²SCAN": 0.6, "HISS": 0.59}, "absorbed_light_that_frees_the_carrier_eV": {"HSE06": 3.6, "DD-r²SCAN": 4.72, "HISS": 4.02, "r²SCAN": 3.46}, "doubts_on_the_cross_section": "With the coupling at Zr_Si–H_i(+1) instead, HSE06 gives 7.1e-17 cm². A value over 8.7e-14 cm² passes what s-wave scattering allows at 300 K, so it only shows that the capture is very fast.", "direct_multiphonon_cross_section_at_300_K_cm²": {"HSE06": 4.2e-14, "HISS": 1.4e-15, "r²SCAN": 1.4e-13}, "its_range_among_the_hybrids_in_decades": 1.5, "in_HSE06": {"coupling_eV_per_u½Å": 0.041, "coupling_taken_at": "Zr_Si–H_i(0)", "Sommerfeld_factor_at_300_K": 25.0, "coefficient_at_300_K_cm³_per_s": 7.1e-07, "cross_section_cm²": {"150 K": 4.5e-14, "450 K": 4.8e-14}, "its_activation_energy_near_300_K_eV": 0.01}}, "hole_capture": {"reaction": "Zr_Si–H_i(0) + h⁺ → Zr_Si–H_i(+1)", "centre": "neutral", "energy_released_eV": {"HSE06": 5.61, "DD-r²SCAN": 7.22, "HISS": 6.3, "r²SCAN": 4.68}, "barrier_on_the_curves_eV": {"HSE06": "over 2.5", "DD-r²SCAN": "over 2.5", "HISS": "over 2.5"}, "Marcus's_barrier_eV": {"HSE06": "over 2.5", "DD-r²SCAN": "over 2.5", "HISS": "over 2.5", "r²SCAN": 1.84}, "emitted_light_eV": {"HSE06": 4.22, "DD-r²SCAN": 5.86, "HISS": 4.95, "r²SCAN": 3.15}, "its_width_at_0_K_eV": {"HSE06": 0.6, "DD-r²SCAN": 0.59, "HISS": 0.59, "r²SCAN": 0.63}, "absorbed_light_that_frees_the_carrier_eV": {"HSE06": 7.01, "DD-r²SCAN": 8.71, "HISS": 7.74, "r²SCAN": 6.02}, "doubts_on_the_cross_section": "In HSE06 the capture releases over three times its relaxation energy, where one vibration gives far too little, and other routes usually take over.", "direct_multiphonon_cross_section_at_300_K_cm²": {"HSE06": "under 1e-24", "DD-r²SCAN": "under 1e-24", "HISS": "under 1e-24", "r²SCAN": "under 1e-24"}, "in_HSE06": {"coupling_eV_per_u½Å": 0.0086, "coupling_taken_at": "Zr_Si–H_i(+1)", "Sommerfeld_factor_at_300_K": 1.0}}, "agreement_between_methods": {"the_level_lies": {"in the gap's upper half": "HSE06, DD-r²SCAN, HISS and r²SCAN"}, "the_lower_barrier_on_the_curves_is": {"the electron's": "HSE06, HISS and r²SCAN"}, "the_electron's_capture_is": {"inverted": "HSE06, DD-r²SCAN, HISS and r²SCAN"}, "the_hole's_capture_is": {"inverted": "HSE06, DD-r²SCAN, HISS and r²SCAN"}, "range_of_λ_among_the_hybrids_as_percent_of_its_mean": 2}, "atoms_in_HSE06": {"orbital_that_takes_the_carrier": "By Löwdin's projections at x = 0.5 and one k-point, which can make like atoms differ, it has 76% on Zr1 (mostly d), and 1% on the half of the atoms that is furthest from the defect.", "bonds_and_near_distances_that_change_most_Å_from_+1_to_0": ["O4–Zr1 1.895 → 1.993", "O1–Zr1 2.125 → 2.199", "O3–Zr1 1.894 → 1.943", "O2–Zr1 1.893 → 1.936", "O1–Si1 1.697 → 1.665", "Si2–O3 1.621 → 1.591"], "columns": "atom | place at x = 0, in Å from the defect's middle | move to x = 1, in Å | moments at x = 0 and 1, in μB | Bader charges likewise", "nearest_atoms": ["Zr1 | -1.22 0.04 -0.58 | -0.06 -0.14 0.08 | 0.00 0.63 | 2.70 2.25", "H1 | 1.22 -0.04 0.58 | 0.16 0.12 -0.03 | 0.00 0.01 | 0.67 0.65", "O1 | 0.38 -0.54 0.70 | 0.15 0.17 0.04 | 0.00 0.05 | -1.46 -1.52", "O2 | -2.24 1.39 0.28 | -0.04 -0.14 0.19 | 0.00 0.01 | -1.47 -1.52", "O3 | -2.28 -1.39 -1.22 | -0.24 0.13 -0.22 | 0.00 0.01 | -1.46 -1.52", "O4 | -0.09 0.72 -1.94 | 0.14 -0.12 0.13 | 0.00 0.03 | -1.46 -1.53", "O5 | 2.84 1.01 0.24 | 0.10 0.05 -0.01 | 0.00 0.00 | -1.67 -1.67", "Si1 | 0.63 -2.09 1.35 | -0.05 0.14 -0.09 | 0.00 0.10 | 3.34 3.32", "Si2 | -2.12 -2.44 -2.44 | -0.06 0.04 -0.05 | 0.00 0.01 | 3.34 3.34", "O6 | -3.02 -1.92 -3.66 | 0.01 -0.16 -0.17 | 0.00 0.00 | -1.67 -1.68"]}, "curves_in_HSE06": {"columns": "x | Q in u½Å | the cell's energy in eV above its own minimum, of Zr_Si–H_i(+1) | of Zr_Si–H_i(0). Brackets mark a point that the curve leaves out, as one charge's electrons are changing their state there or before it, and a dash one that wasn't obtained.", "points": ["-1.48 | -5.84 | 2.617 | –", "-1.11 | -4.37 | 1.416 | –", "-0.74 | -2.92 | 0.612 | (2.311)", "-0.36 | -1.44 | 0.144 | (1.775)", "0.00 | 0.00 | 0.000 | 1.062", "0.25 | 0.99 | 0.066 | 0.627", "0.50 | 1.98 | 0.263 | 0.290", "0.75 | 2.96 | 0.594 | 0.075", "1.00 | 3.95 | 1.063 | 0.000", "1.34 | 5.31 | 1.947 | 0.153", "1.68 | 6.63 | 3.090 | 0.612", "2.01 | 7.96 | 4.544 | 1.408", "2.36 | 9.34 | 6.387 | 2.605"]}, "host_crystal": {"primitive_cell_Å": ["4.9192 0.0000 0.0000", "-2.4596 4.2602 0.0000", "0.0000 0.0000 5.4160"], "supercell_matrix": [[-2, 1, 0], [-2, -3, 0], [2, 1, 2]], "nearest_image_Å": 13, "means_over_directions_in_r²SCAN": {"optical_permittivity": 2.4, "static_permittivity": 4.5, "mean_longitudinal_optical_phonon_meV": 124}, "masses_of_one_band_and_valley_in_HSE06": {"electron": {"density_of_states": 0.49, "harmonic_mean": 0.49}, "hole": {"density_of_states": 4.2, "harmonic_mean": 3.0}}}, "notes_on_the_results": {"notes_with_values_in_HSE06_unless_they_name_another_method": ["Zr_Si–H_i(0) is never the lowest charge (a negative U), by at least 0.69 eV: +1 and -1 are equal at 4.92 eV from the valence band's edge.", "In DD-r²SCAN the range of the electron's barrier includes an extension from a point at which two orbitals seem to mix, which tends to be too high.", "A level that involves a strongly relaxed state can depend on the cell. "]}, "run_times": ["HSE06 relaxation and search for lower electronic states in our DFT code, 3 runs (145 atoms): 17 to 29 s each on one H100.", "HSE06 in our DFT code: both charges' relaxations, the points of both curves, and the searches for lower electronic states (145 atoms): 136 s on one H100.", "HSE06 relaxation of the perfect supercell, and band edges in the primitive cell, in our DFT code (144 atoms): 15 s on one H200.", "HSE06 electron–phonon couplings with the band edges in our DFT code (145 atoms): 113 s on one H100.", "DD-r²SCAN in our DFT code: both charges' relaxations, the points of both curves, and the searches for lower electronic states (145 atoms): 236 s on one H100.", "DD-r²SCAN relaxation of the perfect supercell, and band edges in the primitive cell, in our DFT code (144 atoms): 14 s on one H200.", "HISS in our DFT code: both charges' relaxations, the points of both curves, and the searches for lower electronic states (145 atoms): 201 s on one H100.", "HISS relaxation of the perfect supercell, and band edges in the primitive cell, in our DFT code (144 atoms): 24 s on one H200.", "r²SCAN in our DFT code: both charges' relaxations, the points of both curves, and the searches for lower electronic states (145 atoms): 1,041 s on 32 vCPUs (Intel Xeon).", "r²SCAN relaxation of the perfect supercell, and band edges in the primitive cell, in our DFT code (144 atoms): 10 s on 32 vCPUs (AMD EPYC)."]}